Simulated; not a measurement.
{"formula": "CsBa2Mn2F11", "space_group": "I4/mmm", "property": "magnetocrystalline anisotropy and orbital moments", "method": {"name": "r²SCAN with spin–orbit coupling, in the projected form, by second variation", "program": "dft", "known_error": "Our tests hardly cover such a crystal, and so don't give its error. r²SCAN has no unique form for spins that can tilt. On 60 random magnets with small cells, in the DFT code but with older PAW data and coarser k-meshes, the spin–orbit part in its multicollinear form, which we trust less, differed from the projected form's by a median of 21%, and had the other sign for 6. In the projected form, second variation came within 10% of self-consistent runs for 56 of the 58 of those that had both."}, "notes": ["In the calculated order, spins are opposed in all of the Mn–Mn pairs at 4.04 Å and in none at 5.77 Å. The real crystal's pattern can be another.", "None of the insulators with first-row d³ or high-spin d⁵ ions that we set against measurement had a measured anisotropy over 0.3 meV per magnetic atom. Where the calculated one was larger, PBE and r²SCAN have differed by as much as a factor of two or three.", "The anisotropy is for 0 K, and includes the dipolar energy. We haven't tested the orbital moments against measurements.", "An element's sites are numbered as they come in the structure.", "The remaining notes are on the crystal's structure and ground state.", "In our tests on five chlorides and bromides, the gap in r²SCAN with a U was up to 1.5 eV too narrow. We have tested no fluoride, whose gap may be several eV too narrow.", "r²SCAN+U can choose the wrong magnetic order, or give one to a crystal that really has none."], "caution": "Some of these results are doubtful; see the notes after them.", "structure": {"cell": {"a": 5.772, "c": 16.576}, "sites": [["Cs", "2a", 0, 0, 0], ["Ba", "4d", 0, 0.5, 0.25], ["Mn", "4e", 0, 0, 0.3781], ["F", "2b", 0, 0, 0.5], ["F", "4e", 0, 0, 0.2488], ["F", "16m", 0.2275, 0.2275, 0.3662]], "relaxed_in": "r²SCAN+U (U = 1.7 eV on Mn)", "starting_structure": "a calculated one, made by putting other elements into a structure from the Materials Project or the Crystallography Open Database and relaxing it with the learned potential PET-OMat"}, "values": {"anisotropy_constant_MJ_per_m3": 0.76, "anisotropy_energy_meV_per_magnetic_atom": 0.65, "easy_axis": "c", "direction_is_clear_of_the_known_error": null, "orbital_moments_μB": {"spins along c": {"Mn": -0.026}, "spins along a": {"Mn": -0.003}}}, "ground_state": {"method": "r²SCAN+U", "program": "dft", "energy_above_hull_meV_per_atom": 8, "magnetic_order": "antiferromagnetic"}, "notes_on_the_results": {"notes": ["These values may be far off, even in sign, since it is an insulator whose Mn has 4 of one spin's d orbitals, and none of the other's, over 80% full.", "Spin–orbit coupling is added to the collinear state by second variation. In r²SCAN the spin moments within atomic spheres are Mn ±3.25, F2 ±0.06 μB. This calculation leaves out the U, so its moments and gap differ from the ground state's. Without spin–orbit coupling, and on a rough k-mesh, the gap is about 1.3 eV.", "The easy axis comes out as c. Spins at right angles to it, along a, cost 0.65 meV per magnetic atom more, so K = 0.76 MJ/m³.", "In meV per magnetic atom, the energy along a less that along c is made of +0.70 from spin–orbit coupling in second variation and −0.04 from the dipolar fields between the atoms (without a sample's shape). Half the change in each element's spin–orbit energy is Cs +0.00, Ba +0.00, Mn +0.75, F −0.05. That splits what two elements cause together equally between them, and would add up to the first part if second order were exact.", "Orbital moments are means over a site's atoms, projected on orthogonalised (Löwdin) atomic orbitals, in second variation, and positive where parallel to the atom's spin.", "The dipolar part is summed over the spin density of the run without spin–orbit coupling. It leaves out each atom's field on itself, taking an atom to be all the points that lie nearest to it. With touching spheres as the atoms, it would be −0.03 meV per magnetic atom, in place of −0.04.", "In its projected form, r²SCAN sees the spin density only along the direction that is being tested, so a tilt of the spins away from that direction has no exchange field.", "The finest k-mesh has 128 points, with a smearing of 0.05 eV. The directions are compared by their free energies at that smearing. The PAW data and the cutoff, of 627 eV, are the defaults of the DFT code."]}, "run_times": {"this_property": ["r²SCAN single point (32 atoms, 16 k-points, spin-polarised): 15 s on 8 vCPUs (Intel Xeon).", "NumPy and SciPy, dipolar sum over the spin density: 20 s on 8 vCPUs (Intel Xeon).", "r²SCAN single point with force-theorem magnetic anisotropy, continued from the converged state, 2 runs (32 atoms, 16 k-points, spin-polarised): 68 s and 2.5 min (128-point k-mesh for the non-self-consistent bands) on 8 vCPUs (Intel Xeon).", "Together these used 34 vCPU-minutes."]}}